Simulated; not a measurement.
{"formula": "KIn2AlCl6", "space_group": "P-3m1", "property": "band gap", "method": {"name": "HSE06, without phonons or spin–orbit coupling, but for the values that name the coupling", "program": "dft"}, "structure": {"cell": {"a": 6.919, "c": 7.556}, "sites": [["K", "1a", 0, 0, 0], ["In", "2d", "1/3", "2/3", 0.3858], ["Al", "1b", 0, 0, 0.5], ["Cl", "6i", 0.1596, 0.8404, 0.6774]], "relaxed_in": "r²SCAN+rVV10", "starting_structure": "a calculated one from the Alexandria database"}, "values": {"band_gap_eV": 4.52, "gap_type": "direct", "valence_top_at": "M", "conduction_bottom_at": "M", "least_direct_gap_eV": 4.52, "band_gap_with_spin_orbit_eV": 4.49}, "ground_state": {"method": "r²SCAN+rVV10", "program": "dft", "energy_above_hull_meV_per_atom": 66, "band_gap_eV": 4.01, "magnetic_order": "none"}, "notes_on_the_results": {"notes": ["The gap with spin–orbit coupling is HSE06's, less the 0.03 eV that the coupling takes from the gap in r²SCAN on this structure."], "on_the_method": {"known_error": "In our tests on ten ionic halides to which it gave 4 to 6 eV, HSE06 was 1.1 to 2.6 eV narrower than the measured band gap."}}, "run_times": {"this_property": ["HSE06 single point with band energies (10 atoms, 18 k-points, bands at 3 k-points): 7 s on 16 vCPUs (AMD EPYC).", "r²SCAN single point, 2 runs (10 atoms): 10 s (144 k-points) and 11 s (36 k-points) on 4 vCPUs (Intel Xeon).", "r²SCAN single point with band energies, 2 runs (10 atoms, 36 k-points): 9 s (bands at 5 k-points) and 12 s (bands at 39 k-points) on 4 vCPUs (Intel Xeon).", "r²SCAN+SOC single point with band energies (10 atoms, 36 k-points, with a search for the band edges over many further k-points): 11 s on 16 vCPUs (Intel Xeon).", "Together these used 7.6 vCPU-minutes.", "Of these, the runs added for a study of the band edges with spin–orbit coupling (methods run: r²SCAN, r²SCAN+SOC) used 5.7 vCPU-minutes.", "A calculation may also rest on runs that weren't added for it."]}}